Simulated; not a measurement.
{"material": "amorphous Si₇₁Ba₂₉ oxynitride with 45% N", "family": "silicate glasses and oxynitrides", "design": {"base": "Si", "second": "Ba", "second_percent": 29, "third": null, "third_percent": 0, "fourth": null, "fourth_percent": 0, "nitrogen": 45}, "nominal_atomic_percent": {"Ba": 12.1, "N": 26.22, "O": 32.04, "Si": 29.63}, "method": "The learned potential PET-MAD-S 1.6 cooled 6 melts of about 99 atoms (starting temperature 3900 to 4100 K) at 86 to 91 K/ps, with its pressure corrected to DFT's, to 45% of their starting temperature, and then to 300 K in a few ps. r²SCAN+rVV10 then relaxed each glass's atoms and volume at 0 K. Springs kept the hot anions from pairing. So fast a quench leaves more disorder than a real glass has, and the composition may really crystallise or unmix. VASP then calculated the cells in r²SCAN+rVV10 at one k-point, without spin. A cell counts as relaxed if no force is over 0.15 eV/Å. A learned potential proposes how the ions follow a strain or a field, and directions in which it slides are pinned. That can leave one cell's modulus a fifth too high. The moduli are Voigt's averages, an upper bound. Neighbours are counted within 1.32 times the cation's usual distance to its three nearest anions, and their means are over the cations. The mean bond length averages each kind of bond's median. The formation energy is from the elements' crystals and molecules, whose runs had their own cutoff and k-meshes, with no correction. The electrons' responses are plain r²SCAN's. The spectrum is of independent electrons on a finer mesh, with the empty bands raised by HSE06's shift. Tauc's line is fitted where α is 30,000 to 200,000 per cm, and no gap is given where it ends well below the cells' lowest transitions. The index is at 633 nm, from ε∞ in a finite field, with that spectrum's dispersion.", "check_against_measurements": {"summary": "Against measurements on dense films and bulk glasses of oxides and oxynitrides, this method's mean error, and its root-mean-square error in a change, were: density 1% low and 5% (45 cases); Young's modulus 18% low and 21% (29 cases); index 1% high and 3% (34 cases); dielectric constant κ 3% low and 37% (76 cases); Tauc gap 13% low and 23% (31 cases, and 1 with no value). Over amorphous materials of all sorts, they were 1% high and 2% for 50 bond lengths, and 1% high and 13% for 53 coordination numbers. No formation energy or thermal conductivity was compared.", "properties": {"density": {"bar": "met", "least_change_taken_as_resolved": "12%"}, "Young's modulus": {"bar": "missed, with an error in a change of 21% (23% among films), against a bar of 11% and 64% for predicting no change", "least_change_taken_as_resolved": "26%"}, "refractive index": {"bar": "missed, with an error in a change of 4.1% among films, against a bar of 3.5% and 19% for predicting no change", "least_change_taken_as_resolved": "7%"}, "dielectric constant κ": {"bar": "missed, with an error in a change of 37% (45% among films), against a bar of 15% and 90% for predicting no change", "least_change_taken_as_resolved": "45%"}, "Tauc gap": {"bar": "missed, with an error in a change of 23%, against a bar of 9% and 39% for predicting no change", "least_change_taken_as_resolved": "26%"}, "mean bond length": {"bar": "missed, with an error in a change of 2.7% among films, against a bar of 2% and 22% for predicting no change", "least_change_taken_as_resolved": "4%"}, "mean coordination number": {"bar": "missed, with an error in a change of 13% (15% among films), against a bar of 10% and 69% for predicting no change", "least_change_taken_as_resolved": "17%"}}}, "density_g_per_cm3": {"mean": 3.769, "standard_error": 0.024, "cells": 6}, "youngs_modulus_gpa": {"mean": 90.693, "standard_error": 2.692, "cells": 6}, "refractive_index": {"mean": 1.8, "standard_error": 0.006, "cells": 4}, "static_dielectric_constant": {"mean": 9.564, "standard_error": 0.288, "cells": 4}, "tauc_gap_ev": {"mean": 4.653, "standard_error": 0.02, "cells": 4}, "mean_coordination": {"mean": 5.056, "standard_error": 0.026, "cells": 6}, "mean_bond_length_angstrom": {"mean": 2.215, "standard_error": 0.012, "cells": 6}, "formation_energy_ev_per_atom": {"mean": -2.207, "standard_error": 0.012, "cells": 6}, "reuss_lower_bound_on_youngs_modulus_gpa": 83.779, "neighbours": {"Ba": {"N": {"number": 3.125, "median_distance_angstrom": 2.938}, "O": {"number": 4.569, "median_distance_angstrom": 2.838}}, "N": {"Ba": {"number": 1.442, "median_distance_angstrom": 2.938}, "Si": {"number": 2.436, "median_distance_angstrom": 1.716}}, "O": {"Ba": {"number": 1.732, "median_distance_angstrom": 2.838}, "Si": {"number": 1.684, "median_distance_angstrom": 1.657}}, "Si": {"N": {"number": 2.159, "median_distance_angstrom": 1.716}, "O": {"number": 1.818, "median_distance_angstrom": 1.657}}}, "spectrum": {"note": "Near and below the gap it includes the defect states that so fast a quench leaves.", "photon_energy_ev": [3.7, 4.2, 4.7, 5.2, 5.7, 6.2, 6.7, 7.2, 7.7], "epsilon_2": [0.003, 0.026, 0.05, 0.166, 0.463, 0.838, 1.324, 1.76, 2.157]}, "notes_on_the_results": {"remarks": ["HSE06's highest filled and lowest empty levels at Γ, which may be a defect's, lie 4.33, 3.95, 3.91, 3.39 eV apart in the cells. It puts the six levels on each side of the gap 0.90 eV further apart, on average, than r²SCAN does.", "Tauc's line is fitted to the cells' mean r²SCAN spectrum of independent electrons, raised by that much, where α is 30,000 to 200,000 cm⁻¹. α first reaches 10,000 cm⁻¹ at 4.85 eV and 100,000 cm⁻¹ at 6.05 eV.", "The cells' own indices are 1.788, 1.798, 1.817, 1.796, and those cells' mean density is 3.747 g/cm³."]}, "run_times": ["melt and quench on the learned potential PET-MAD-S 1.6 (with VASP's single points, to correct its pressure), 6 runs (98 to 101 atoms): 7,018 to 7,620 s each on 4 vCPUs (AMD EPYC).", "r²SCAN+rVV10 relaxation in VASP, 6 runs (98 to 101 atoms): 374 to 2,406 s each on 16 vCPUs (AMD EPYC).", "r²SCAN response to a field in VASP, 4 runs (98 to 101 atoms): 1,757 to 2,106 s each on 16 vCPUs (AMD EPYC).", "r²SCAN+rVV10 force constants in VASP, 4 runs (98 to 101 atoms): 460 to 756 s each on 16 vCPUs (AMD EPYC).", "r²SCAN+rVV10 elastic constants in VASP, 6 runs (98 to 101 atoms): 737 to 1,365 s each on 16 vCPUs (AMD EPYC, Intel Xeon).", "HSE06 levels in VASP, 4 runs (98 to 101 atoms): 148 to 225 s each on 16 vCPUs (AMD EPYC, Intel Xeon).", "r²SCAN optical spectrum in VASP, 4 runs (98 to 101 atoms): 437 to 1,019 s each on 16 vCPUs (AMD EPYC, Intel Xeon)."]}